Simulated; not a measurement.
{"formula": "HgBr2·H2O", "space_group": "Cmc2_1", "property": "effective masses", "method": {"name": "r²SCAN+rVV10 without spin–orbit coupling or phonons, as the bare bands' conductivity masses, averaged over each edge's carriers at 300 K", "program": "The DFT code and BoltzTraP2 26.3.1", "known_error": "In our tests against HSE06 with spin–orbit coupling, r²SCAN's mean masses were 8% off for the electrons of 12 semiconductors and 13% off for the holes of nine, which were mostly too light."}, "notes": ["A carrier's mass is the harmonic mean over directions.", "The distance to the next band is the least at one k-point, among the states within 0.1 eV of the edge.", "Spin–orbit coupling on its heavy atoms can change the masses markedly.", "Coordinates of k are in the reciprocal axes of the conventional cell.", "The remaining notes are on the crystal's structure and ground state.", "The gap in r²SCAN+rVV10 is typically 20 to 30% too narrow, by our tests."], "caution": "The crystal's structure or ground state is in some doubt; see the notes after the results.", "values": {"electron_mass_mₑ": 0.36, "electron_masses_by_direction_mₑ": {"along a": 0.16, "along c": 1.0, "along b": 1.1}, "electron_density_of_states_mass_mₑ": 0.56, "effective_density_of_conduction_states_at_300_K_per_cm3": 1e+19, "conduction_bottom_at": "Γ", "distance_to_the_next_conduction_band_eV": 0.77, "hole_mass_mₑ": 2.1, "hole_masses_by_direction_mₑ": {"along c": 1.5, "along a": 1.7, "along b": 6.7}, "hole_density_of_states_mass_mₑ": 3.0, "effective_density_of_valence_states_at_300_K_per_cm3": 1.3e+20, "valence_top_at": "zone-boundary point k = (1, 0, 0)", "distance_to_the_next_valence_band_eV": 0.06}, "structure": {"cell": {"a": 8.363, "b": 8.306, "c": 7.951}, "sites": [["Hg", "4a", 0, 0.2144, 0], ["O", "4a", 0, 0.0256, 0.2836], ["H", "8b", 0.0914, 0.0817, 0.332], ["Br", "8b", 0.2087, 0.2815, 0.5189]], "relaxed_in": "r²SCAN+rVV10", "starting_structure": "a calculated one from the Alexandria database"}, "ground_state": {"method": "r²SCAN+rVV10", "program": "dft", "energy_above_hull_meV_per_atom": 81, "magnetic_order": "none"}, "notes_on_the_results": {"notes": ["The remaining notes are on the crystal's structure and ground state.", "The crystal's relaxation moved far from the starting structure."]}, "run_times": {"this_property": ["r²SCAN+rVV10 single point with band energies, 6 runs (12 atoms, 32 k-points): from 5 s (bands at 42 k-points) to 22 s (bands at 320 k-points) on 16 vCPUs, summing to 80 s.", "BoltzTraP2, band interpolation and Boltzmann transport (12 atoms, 6 bands, 752 irreducible k-points): 26 s on 4 vCPUs (Intel Xeon).", "Together these used 23 vCPU-minutes."]}}